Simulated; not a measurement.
{"formula": "DyNi2Ga3", "space_group": "P6/mmm", "property": "orbital make-up of the electronic states", "method": {"name": "r²SCAN, with Löwdin's projections of the states", "program": "our DFT code", "known_error": "In our tests on 61 crystals, our DFT code and VASP agreed within 0.05 eV on a centre and 1 point on a share nine times in ten, but another choice of orbitals often changes a share by 10 to 60% of itself, and typically moves a centre by 0.1 eV, or by 0.3 for an early metal's d and 0.7 for a metal's p."}, "notes": ["Our DFT code projects the states on free atoms' orbitals, made orthogonal by Löwdin's method, and our own script averages over energy, so counts and shares are approximate.", "A shell's centre is the mean energy of the middle 80% of its filled states, over all its element's atoms, and its marks are the means around their 10% and 90% points. Its count includes its share of the bonds, so a formally empty shell has one too.", "Energies are from the Fermi level, and states are counted down to −12 eV, or −17 for Dy 5d, Ga 4s and Ga 4p. A shell may have gaps between its marks, so its centre is a mean and needn't be a level. Weight in a distant band can pull a mark far out, and the centre too.", "Densities of states are of both spins, and are converged to about 5%, except beside narrow peaks and in dips. Those at the Fermi level are averaged over about 0.1 eV, so beside a steep edge they take in its tail.", "The rest of the states lies in shells that aren't named, such as most elements' outer s, or in no orbital, as between the atoms. Most metals' empty p shells aren't projected on, so their neighbours' counts and shares take in part of that weight.", "The d shell of Dy is wide enough to take in part of the neighbours' states, so its weight in the filled states and at the Fermi level can be too high.", "The remaining notes are on the crystal's structure and ground state.", "Dy is calculated as trivalent, with its 4f electrons held in the core, so their moment and levels are left out. Its PAW file is pslibrary's, regenerated with an added f projector that was set by agreement with VASP."], "structure": {"cell": {"a": 8.911, "c": 4.023}, "sites": [["Dy", "1a", 0, 0, 0], ["Dy", "2d", "1/3", "2/3", 0.5], ["Ni", "6l", 0.1827, 0.3654, 0], ["Ga", "3f", 0.5, 0, 0], ["Ga", "6k", 0.2925, 0, 0.5]], "relaxed_in": "r²SCAN", "starting_structure": "a calculated one from the Materials Project"}, "values": {"filled_shells": {"Dy 5d": {"electrons_per_atom": 2.1, "centre_eV": -2.86, "lower_mark_eV": -7.6, "upper_mark_eV": -0.4}, "Ni 3d": {"electrons_per_atom": 8.9, "centre_eV": -2.23, "lower_mark_eV": -3.5, "upper_mark_eV": -1.1}, "Ga 4s": {"electrons_per_atom": 1.0, "centre_eV": -7.45, "lower_mark_eV": -10.3, "upper_mark_eV": -3.2}, "Ga 4p": {"electrons_per_atom": 2.4, "centre_eV": -3.87, "lower_mark_eV": -8.3, "upper_mark_eV": -0.9}}, "states_at_the_fermi_level_per_eV_per_atom": 0.35, "mean_states_per_eV_per_atom_in_ranges_from_the_fermi_level": {"−1.5 to 0 eV": 0.57, "−0.3 to 0 eV": 0.31, "0 to 0.3 eV": 0.52, "0 to 1.5 eV": 0.39}, "shares_at_the_fermi_level_percent": {"Ni 3d": 35, "Ga 4p": 27, "Dy 5d": 25, "Ga 4s": 7, "the rest": 7}, "states_at_the_fermi_level_per_eV_per_atom_of_its_element": {"Dy 5d": 0.52, "Ni 3d": 0.37, "Ga 4s": 0.046, "Ga 4p": 0.19}}, "ground_state": {"method": "r²SCAN", "program": "our DFT code", "energy_above_hull_meV_per_atom": 7, "magnetic_order_without_4f_moments": "none"}, "notes_on_the_results": {"notes": ["Within 1.5 eV of the Fermi level the density of states, per eV and atom and averaged over about 0.1 eV, is highest (0.86) at the lower end of that range. Within 1.5 eV of the Fermi level it is lowest (0.25) at +1.45 eV."]}, "run_times": {"this_property": ["Our DFT code, r²SCAN single point with density of states (18 atoms, 225 k-points, 1,296-point k-mesh for the density of states): 40 s on 16 vCPUs (AMD EPYC)."]}}